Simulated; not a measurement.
{"step": "AlH(CH3)2* → AlH(CH3)* + CH3*", "covered_by": "hfac*, 4 in the cell, or 2.2 a nm²", "abbreviations": {"hfac": "hexafluoroacetylacetonate, C5HO2F6"}, "face": "θ-CuAl₂(001)", "about": "Part of a network of reactions for the thermal atomic layer deposition of CuAl2 on itself. The slab was cut from the crystal at rev-vdW-DF2's lattice (a = 6.044, c = 4.870 Å), and is 7.1 Å thick, with its lowest 55% of atoms held and Al outermost. In rev-vdW-DF2 it had the lowest surface energy of 29 endings of 9 low-index faces that aren't polar, each in its smallest cell, at chemical potentials midway between those of the film's equilibria with its two neighbouring solids. In rev-vdW-DF2's tests of this slab with Cl, CO and an adatom, a finer k-mesh than the energies' moved an energy of adsorption by up to 0.07 eV (5.8%), a wider cell (where the site was the same) by 0.02 eV (1.8%), and more held layers by 0.10 eV (8.0%), where the percentages are of those energies' mean size. The film is taken to be this form of the crystal, though it may grow in another, or be amorphous.", "method": "Plane-wave PAW DFT in our DFT code. rev-vdW-DF2 made the structures and vibrations, from starts that learned potentials proposed, and r²SCAN+rVV10, optB88-vdW and RPBE are single points on those structures. optB88-vdW is close kin to rev-vdW-DF2, so their agreement shows little. RPBE has no dispersion, so it binds large fragments too weakly, to the slab and to each other. A star marks what is adsorbed. Energies are electronic, with no zero-point energy unless they say so. PET-MAD ran with D3 dispersion. The slab is Al80Cu30, with its lowest 60 atoms held, in a cell of 1.83 nm² by 25 Å, with a dipole correction. Its k-mesh is 2×2 shifted for structures and 3×3 for energies, which are extrapolated from a Gaussian smearing of 0.2 eV. Each energy had a search for lower electronic states. rev-vdW-DF2's also tested for a magnet, and the other methods have spin only where it found one. In a bond or a structure the slab's atoms are marked (s) and the layer's (l), and z is from the slab's highest atom under the layer alone. Atoms count as bonded within 1.22 times the sum of their covalent radii plus 0.1 Å, and hollows of different stacking aren't told apart. Wavenumbers are with the slab held still, so by the reduced mass the stretch of a bond to one of its atoms is too low, by up to about half where that atom is much the lighter. The layer is held still too, so the stretch of a heavy atom's bond to one of its light atoms can be several times too low. The layer's copies are spectators, and whatever the equation names is added to them. Every structure has that same count, which stay whole on the slab but are arranged anew, and its energy is taken against the layer alone, as its own search arranged it, which needn't be the lowest way. What is added can squeeze the spectators into the rest of a small cell, which can cost more than on a wide face at this coverage. Only a metal atom that is added, bare or in a complex, may bond to spectators, and not if one of its ligands is their like. Any other bond to one counts as another species, and so as another step. Whether such a layer would form, or last at a process's temperature, isn't tested here. Each reactant and product is at its lowest found, in a cell of its own with the whole layer. But AlH(CH3)2* was sought by landing the free molecule, so a lower form may lie behind a barrier. A path may pass through such a form, and the values still count from the given one.", "the_layer_alone_in_rev-vdW-DF2": {"copies_by_their_bonds": {"C to 1 Al; O to 1 Al; O to 2 Al": 2, "C to 1 Al; O to 2 Al (×2)": 2}}, "search": "The learned potential PET-MAD began 18 scans and 40 guesses with the bonds half made, tried tops in 64 further arrangements of the spectators, and refined the lowest. DFT tried 3 of its lowest paths, and a lower one may exist. Moves between sites, of the spectators too, are taken to be faster than the step.", "known_errors": ["Against 15 barriers of small molecules on Ru, Rh, Ir and NiAl, derived from measurements (three are those of functionals that match molecular beams, one of them RPBE), the mean absolute error was 0.41 eV (46% of the mean size) in rev-vdW-DF2, 0.50 (55%) in r²SCAN+rVV10, 0.35 (39%) in optB88-vdW and 0.16 (18%) in RPBE. On average rev-vdW-DF2 put the 7 from the gas 0.56 eV (77%) too low, the 5 splittings on the surface 0.29 eV (31%) too low and the 3 recombinations 0.28 eV (22%) too high. In rev-vdW-DF2, 29 differences between them of over 0.2 eV (0.87 on average) were 58% off, and 86% had the right sign. So rev-vdW-DF2 missed our pass mark (0.2 eV and 25%, with differences under 50% off and 85% right in sign). RPBE met it. Trends between faces are barely tested. No measured case had a halogen, a precursor or a large ligand, or was on Mo or a silicide.", "In all 26 whole reactions that were checked against tabulated enthalpies (of metal halides, carbonyls and RuO₄), all four methods put the way from the gaseous precursor to the film too far uphill, by a mean 1.6 to 1.9 eV a molecule (47% to 57% of the mean size). Their spread doesn't show this error, and how it's shared among the steps is unknown.", "That check is of clean faces. Among spectators only two values were checked, water's binding among O on Ru and CO's barrier to burning among O on Rh (with 0.44 of a layer, against the measured 0.5), and the mean absolute error was 0.18 eV (20% of the mean size) in rev-vdW-DF2, 0.33 (37%) in r²SCAN+rVV10, 0.18 (21%) in optB88-vdW and 0.27 (30%) in RPBE. These are too few for a pass.", "A lower arrangement may exist. A fragment that is no step's reactant has seldom had such a start.", "Of 161 random states and tops on covered faces, a search twice as long from another seed found one lower by over 0.1 eV for 29 (18%), by 1.12 eV at most, and only a higher one for 25. It found one for 1 of the 2 that had none.", "In 14 random cases with no spin in the narrower cells, VASP's r²SCAN+rVV10 gave the saddles' heights over their two ends within 0.008 eV of this program's on average (1.0% of their mean size), and 0.04 eV at worst."], "outcome": "The top is a saddle that was converged on DFT's forces, with a negative curvature along its mode. DFT relaxations from its two sides gave the structures before and after it. Those could stop at 0.05 eV/Å, so either may be a shelf and no true minimum.", "top_above_the_reactants_eV": {"covered": {"rev-vdW-DF2": 0.28, "r²SCAN+rVV10": 0.33, "optB88-vdW": 0.22, "RPBE": 0.4, "range": "0.18 eV, 59% of their mean size (0.11 eV without RPBE)"}, "clean": {"rev-vdW-DF2": 0.17, "r²SCAN+rVV10": 0.1, "optB88-vdW": 0.22, "RPBE": 0.28}}, "top_above_the_free_molecule_eV": {"covered": {"rev-vdW-DF2": -1.17, "r²SCAN+rVV10": -1.45, "optB88-vdW": -1.34, "RPBE": 0.07, "range": "1.52 eV, 151% of their mean size (0.28 eV without RPBE)", "signs": "differ, but only by RPBE's"}, "clean": {"rev-vdW-DF2": -1.36, "r²SCAN+rVV10": -1.61, "optB88-vdW": -1.34, "RPBE": -0.69}}, "top_above_the_products_eV": {"covered": {"rev-vdW-DF2": 0.6, "r²SCAN+rVV10": 0.4, "optB88-vdW": 0.63, "RPBE": 0.88, "range": "0.48 eV, 76% of their mean size (0.23 eV without RPBE)"}, "clean": {"rev-vdW-DF2": 0.24, "r²SCAN+rVV10": 0.07, "optB88-vdW": 0.37, "RPBE": 0.47}}, "reaction_energy_eV": {"covered": {"rev-vdW-DF2": -0.31, "r²SCAN+rVV10": -0.07, "optB88-vdW": -0.41, "RPBE": -0.48, "range": "0.41 eV, 129% of their mean size (0.34 eV without RPBE)", "signs": "agree"}, "clean": {"rev-vdW-DF2": -0.07, "r²SCAN+rVV10": 0.03, "optB88-vdW": -0.15, "RPBE": -0.19}}, "rise_of_the_top_from_the_clean_face_eV": {"rev-vdW-DF2": 0.2, "r²SCAN+rVV10": 0.16, "optB88-vdW": 0.01, "RPBE": 0.76, "range": "0.75 eV, 265% of their mean size (0.19 eV without RPBE)", "signs": "too near zero to tell"}, "entrance": "PET-MAD pressed the molecule through the layer onto the slab and lifted it off in several ways, and DFT relaxed only the highest point of the lowest one or two, with the height of its centre held and springs that keep its bonds from stretching far, which can raise it. A point whose layer then moved by over 0.8 Å is passed over, so the easiest way in may be lower. It lay 5.6 Å from the slab, and at -0.22 eV against the free molecule in rev-vdW-DF2. So no clear barrier over the gas was seen, but the potential may hide one further in. The layer moved by up to 0.5 Å in that relaxation, so a point further in may lie higher.", "rates": {"about": "By transition-state theory, at kT/h over the highest in free energy of the top and the two sides, with no tunnelling, diffusion or count of equivalent paths. Where two fragments meet, a constant is per site, and is to be multiplied by both coverages. The adsorbate's atoms vibrate harmonically on a rigid slab, with imaginary modes and those under 50 cm⁻¹ raised to that, which understates the entropy of what is loosely bound. They leave out the layer's own vibrations and the entropy of its arrangements.", "°C": [200, 300, 400], "forward": {"rev-vdW-DF2_zero_point_change_to_the_top_eV": 0.0, "rev-vdW-DF2_prefactor_over_the_top_at_300_°C_per_s": "5.6e+12", "log10_rate_constant_per_s": {"rev-vdW-DF2": [9.8, 10.3, 10.7], "r²SCAN+rVV10": [9.2, 9.9, 10.3], "optB88-vdW": [10.4, 10.9, 11.2], "RPBE": [8.5, 9.2, 9.8], "range": [1.9, 1.7, 1.4], "range_without_RPBE": [1.2, 1.0, 0.9]}}, "backward": {"rev-vdW-DF2_zero_point_change_to_the_top_eV": 0.02, "rev-vdW-DF2_prefactor_over_the_top_at_300_°C_per_s": "6.1e+11", "log10_rate_constant_per_s": {"rev-vdW-DF2": [5.2, 6.3, 7.1], "r²SCAN+rVV10": [7.3, 8.1, 8.6], "optB88-vdW": [4.9, 6.1, 6.9], "RPBE": [2.1, 3.8, 5.0], "range": [5.2, 4.3, 3.6], "range_without_RPBE": [2.4, 2.0, 1.7]}}, "from_the_gas": {"about": "Of an ideal gas that is trapped at every collision, and then either leaves or takes this step, on 15 sites a nm². It assumes a free way to where the path begins, which may be a ready hole in the layer, so the real chance may be orders of magnitude lower.", "collisions_per_site_and_s_at_10_Pa": [11000.0, 9600.0, 8900.0], "log10_chance_per_collision_if_the_way_in_is_free": {"rev-vdW-DF2": [0.0, 0.0, 0.0], "r²SCAN+rVV10": [0.0, 0.0, 0.0], "optB88-vdW": [0.0, 0.0, 0.0], "RPBE": [-8.2, -7.8, -7.5], "range": [8.2, 7.8, 7.5], "range_without_RPBE": [0.0, 0.0, 0.0]}}}, "in_rev-vdW-DF2": {"apart": {"AlH(CH3)2*": "Al to 3 Al; C to 1 Al; H to 1 Al", "AlH(CH3)*": "Al to 3 Al; H to 1 Al", "CH3*": "C to 1 Al"}, "along_the_path": {"before": {"eV_against_the_top_on_the_structures_mesh": -0.16, "parting_Al1–C2_Å": 2.1, "bonded": "Al to 3 Al; C to 1 Al; H to 1 Al"}, "top": {"eV_against_the_top_on_the_structures_mesh": 0.0, "parting_Al1–C2_Å": 2.74, "bonded": "Al to 2 Al; C to 1 Al; H to 1 Al"}, "after": {"eV_against_the_top_on_the_structures_mesh": -0.3, "parting_Al1–C2_Å": 3.4, "bonded": "Al to 2 Al; C to 1 Al; H to 1 Al; Al to a spectator's O"}}, "at_the_top": {"bonds_to_the_slab_Å": {"Al1–Al(s)": [2.58, 2.96], "C2–Al(s)": [2.0], "H10–Al(s)": [1.72]}, "own_bonds_Å": {"Al1–C6": 1.96, "Al1–H10": 1.7}, "bader_charge_e": "not given, as its basins were doubtful", "work_function_eV": {"the_layer_alone": 5.09, "with_it": 4.93}, "wavenumbers_cm-1": "37i 110 136 139 159 177 200 215 290 462 518 629 638 653 664 722 1083 1152 1172 1388 1392 1400 1429 1591 2911 2951 2984 3020 3032 3045", "to_the_nearest_spectators_Å": ["H3–F(l) 2.20", "Al1–O(l) 2.88", "Al1–F(l) 3.28"], "structure_Å": "Al1 0.00 0.00 1.93; C2 -1.89 1.98 1.86; H3 -2.68 2.58 2.34; H4 -0.93 2.41 2.22; H5 -2.06 0.98 2.28; C6 0.19 -0.07 3.87; H7 -0.80 0.02 4.34; H8 0.64 -1.02 4.19; H9 0.82 0.75 4.22; H10 -1.40 -0.76 1.35; Al(s) 1.19 0.96 -0.15; Al(s) -1.51 -1.25 -0.30; Al(s) -2.18 2.08 -0.12; F(l) -2.44 4.43 3.50; O(l) 0.06 -2.86 1.57; F(l) 2.64 -1.79 2.70"}}, "notes": ["Some of the clean face's values are from a cell of another width."], "notes_on_the_results": {"doubts": ["CH3*, with the layer, moves an atom of the slab by about 0.81 Å, so it doesn't simply lie on the face as that was cut.", "The top is taken against the reactant's rearranged layer too."]}, "run_times": ["a search for a fragment's layers with the learned potential PET-MAD (208 atoms): 3,384 s on 16 vCPUs (AMD EPYC).", "anneals by molecular dynamics, and relaxations with a learned potential, and not DFT (166 atoms): 98 s on one shared H100.", "relaxations with a learned potential, and not DFT (166 atoms): 2 s on one shared H100.", "rev-vdW-DF2 relaxation of a slab in our DFT code, 5 runs (166 atoms): 114 to 230 s each on 16 vCPUs (AMD EPYC).", "rev-vdW-DF2 single point on a slab in our DFT code, with a search for lower electronic states, 5 runs (166 to 176 atoms): 65 to 681 s each on 16 vCPUs (AMD EPYC, Intel Xeon).", "a search for a fragment's poses with the learned potential PET-MAD (120 atoms): 1,030 s on 16 vCPUs (AMD EPYC).", "a search for a step's saddles with the learned potential PET-MAD, 2 runs (120 to 176 atoms): 867 to 2,810 s each on 16 vCPUs (AMD EPYC).", "a search for a fragment's poses among spectators with the learned potential PET-MAD (176 atoms): 4,478 s on 16 vCPUs (Intel Xeon).", "rev-vdW-DF2 search for a saddle and its ends in our DFT code, with the learned potential PET-MAD choosing the steps (176 atoms): 1,394 s on 16 vCPUs (AMD EPYC).", "r²SCAN+rVV10 single point on a slab in our DFT code, with a search for lower electronic states, 3 runs (166 to 176 atoms): 231 to 474 s each on 16 vCPUs (AMD EPYC, Intel Xeon).", "optB88-vdW single point on a slab in our DFT code, with a search for lower electronic states, 3 runs (166 to 176 atoms): 88 to 385 s each on 16 vCPUs (AMD EPYC, Intel Xeon).", "RPBE single point on a slab in our DFT code, with a search for lower electronic states, 3 runs (166 to 176 atoms): 89 to 146 s each on 16 vCPUs (AMD EPYC, Intel Xeon).", "rev-vdW-DF2 force constants of an adsorbate by finite differences in our DFT code, 2 runs (176 atoms): 769 to 833 s each on 16 vCPUs (AMD EPYC)."]}